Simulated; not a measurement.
{"formula": "SrCaSe2", "space_group": "P4/nmm", "property": "point defect", "of": {"defect": "Mn on Ca's site"}, "method": {"name": "r²SCAN+rVV10 supercell at one k-point, searched from several starting structures in PBEsol, corrected for its size, and set against HSE06's band edges", "program": "VASP 6.6.1, with our DFT code for the band edges and the permittivity, and pydefect 0.10.1 for the correction", "known_error": "Twenty-nine levels of Ti to Cu, nearly all in tetrahedral semiconductors, were 0.2 eV from measured ones on average, but both in gaps of over 3.5 eV were 0.8 too high; formation energies were 0.5 eV off for Schottky and Frenkel pairs, nearly all in halides, and a like calculation of neutral oxygen vacancies was 0.8 eV off."}, "notes": ["Charges from +3 to −1 were calculated, in a supercell of 48 atoms whose images lie 9.6 Å apart. There, at one mean-value k-point, away from Γ, VASP relaxed 34 defect structures with PBEsol, and then, with r²SCAN+rVV10, the best at each charge that the defect held. A relaxation stops, often at its first step in the second functional, once it is predicted to gain under 4 meV more in the first or 8 meV in the second, and that gain is counted. One that runs out of steps may have up to 50 meV left. The size correction (after Kumagai and Oba) uses a static permittivity of 10.7 to 11.3 by axis.", "Where Mn has a partly filled d or f shell, its levels are less sure, since r²SCAN misplaces such a shell.", "The remaining notes are on the crystal's structure and ground state.", "The gap in r²SCAN+rVV10 is typically 20 to 30% too narrow, by our tests."], "caution": "Some of these results are doubtful; see the notes after them.", "structure": {"origin_choice": 2, "cell": {"a": 4.31, "c": 12.135}, "sites": [["Sr", "2c", 0.25, 0.25, 0.1284], ["Ca", "2c", 0.25, 0.25, 0.6216], ["Se", "2c", 0.25, 0.25, 0.3809], ["Se", "2c", 0.25, 0.25, 0.8688]], "relaxed_in": "r²SCAN+rVV10", "starting_structure": "a calculated one from the Open Quantum Materials Database"}, "values": {"host_band_gap_eV": 2.99, "stable_charges": [1, 0], "transition_levels": [{"charges": "+1/0", "above_valence_band_eV": 0.31, "below_conduction_band_eV": 2.69}], "formation_energy_with_fermi_level_at_valence_band_top_eV": {"+2": 0.47, "+1": 0.34, "0": 0.65, "-1": 4.19}, "formation_energy_with_fermi_level_in_mid_gap_eV": 0.65, "growth_for_these_energies": {"favours_the_defect": "most", "chemical_potentials_from_elements_at_0_K_eV": {"Mn": 0.0, "Ca": -2.81}, "in_equilibrium_with": ["the phases into which the crystal would decompose, in its place", "solid CaSe from the Materials Project", "solid MnSe from the Materials Project"]}, "unpaired_electrons": {"+1": 4, "0": 5}, "capture_of_a_carrier": {"charge_before": 1, "captures": "electron", "zero_phonon_line_eV": 2.69, "relaxation_energy_eV": null, "mean_phonon_energy_meV": null, "huang_rhys_factor": null, "classical_barrier_to_nonradiative_capture_eV": null, "emission_peak_if_radiative_eV": null, "emission_width_at_300_K_eV": null}}, "ground_state": {"method": "r²SCAN+rVV10", "program": "our DFT code", "energy_above_hull_meV_per_atom": 20, "magnetic_order": "none"}, "notes_on_the_results": {"notes": ["Aligned by the mean electrostatic potential, HSE06's valence-band top lies 0.30 eV below r²SCAN+rVV10's, and its conduction-band bottom 0.19 eV above r²SCAN+rVV10's, whose gap is 2.50 eV with the supercell's settings. Unless it is said below, a deep level stays put while those edges move, so its depth changes by that edge's shift.", "At a charge of +1, with four unpaired electrons and 92% of the atoms' spin on one Mn, it has 6 Se at 2.62 to 3.14 Å, where Ca had 6 Se at 2.92 to 3.05 Å. At a charge of 0, with five unpaired electrons and 98% of the atoms' spin on one Mn, it has 6 Se at 2.74 to 3.25 Å, where Ca had 6 Se at 2.92 to 3.05 Å.", "These energies put the crystal 20 meV per atom above its competing phases of other formulas, which is within the functional's error, so it is taken as level with them, which narrows the chemical potentials' range or fixes them.", "At a charge of +1 the defect can capture an electron from the conduction-band bottom, which frees 2.69 eV. The energy that the atoms then give to phonons is too sensitive to the small forces that were left on the initial structure, so it isn't given, and nor is what follows from it. Any error in HSE06's gap passes into these energies. Transitions within Mn's own d or f shells weren't calculated.", "With the Fermi level at the valence-band top, the formation energy is 3.57 eV at a charge of +3. By these runs that charge is never stable, and in a larger cell the defect may not keep it.", "Elemental Mn is taken as antiferromagnetic, body-centred cubic δ-Mn. That came out below α-Mn, the real form at room temperature, in the collinear magnetic orders that we calculated.", "At a charge of −1, where it isn't stable, the last carriers may be the band's own, which only so small a cell holds near the defect. Only the nearest neighbours are listed, so longer bonds may be left out. HSE06 often makes so wide a gap too narrow, by a few tenths of an eV or, in the widest, by over 2 eV, so levels may lie further from one edge or both than is given, and one just inside the true gap may be missed. The edges' error also passes into the formation energies of charged states, and of those with a shallow or localised carrier.", "The remaining notes are on the crystal's structure and ground state.", "Another structure of this formula, one from Alexandria in space group R-3m, lies 10 meV per atom below the crystal."]}, "run_times": {"this_property": ["Our DFT code, r²SCAN single point, 2 runs (8 atoms): 6 s (50 k-points) and 8 s (243 k-points) on 4 vCPUs (AMD EPYC).", "Our DFT code, r²SCAN single point with band energies, 4 runs (8 atoms): from 6 s (50 k-points, bands at 5 k-points) to 13 s (50 k-points, bands at 40 k-points) on 4 vCPUs (AMD EPYC), summing to 35 s.", "Our DFT code, HSE06 single point with band energies (8 atoms, 50 k-points, bands at 2 k-points): 43 s on 16 vCPUs (AMD EPYC).", "Our DFT code, r²SCAN DFPT Γ-point phonons, permittivity and Born charges with their ground state (8 atoms, 100 k-points, further k-points of its own for the field's response): 31 s on 16 vCPUs (AMD EPYC).", "pydefect, finite-size charge corrections, 35 runs: 2 to 4 s each on 4 vCPUs (AMD EPYC), summing to 86 s.", "Its runs, timed or not, include those on the perfect crystal, and any on an element, but not those behind its hull of competing phases."]}}